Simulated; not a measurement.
{"formula": "Mn2Fe2NiIrAl2", "space_group": "P-4m2", "property": "altermagnetism and spin splitting", "method": {"name": "r²SCAN", "program": "dft", "known_error": "Its classing of a given order agreed with a second analysis for all 137 antiferromagnets in our tests, so it is as sure as the calculated order and structure."}, "notes": ["The values leave out spin–orbit coupling.", "The remaining notes are on the crystal's structure and ground state.", "r²SCAN puts the magnetic metals Cr, Fe and Co too low in energy beside many of their compounds, so one that has been made can seem unstable, most of all where that element is among its competing phases.", "r²SCAN can give a metal moments that are too large, or that the real one lacks, and can choose the wrong order."], "caution": "The crystal's structure or ground state is in some doubt; see the notes after the results.", "values": {"is_altermagnet": false, "largest_spin_moment_within_a_sphere_μB": 3.33}, "structure": {"cell": {"a": 4.066, "c": 6.069}, "sites": [["Mn", "2g", 0, 0.5, 0.2336], ["Fe", "1a", 0, 0, 0], ["Fe", "1c", 0.5, 0.5, 0.5], ["Ni", "1b", 0.5, 0.5, 0], ["Ir", "1d", 0, 0, 0.5], ["Al", "2g", 0, 0.5, 0.7671]], "relaxed_in": "r²SCAN", "starting_structure": "a calculated one from the Open Quantum Materials Database"}, "ground_state": {"method": "r²SCAN", "program": "dft", "energy_above_hull_meV_per_atom": 95, "magnetic_order": "antiferromagnetic"}, "notes_on_the_results": {"notes": ["In the calculated order, spins are parallel out to 2.48 Å, and opposed in half of the Fe2–Mn pairs at 2.60 Å and in none of the Fe1–Ni pairs at 2.88 Å. An element's sites are numbered as they come in the structure. The real crystal's pattern can be another.", "It isn't an altermagnet, since a translation takes one spin's atoms to the other's, which makes the two spins' bands the same at every k-point. None of the orders that were searched is one.", "The remaining notes are on the crystal's structure and ground state.", "In its magnetic order, a distortion strains the crystal by up to 0.4% and shifts atoms by up to 0.03 Å, which is averaged out in the structure that is given."]}}